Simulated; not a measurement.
{"formula": "Gd2Zr2O5Se2", "space_group": "I4/mmm", "property": "refractive index and optical absorption", "method": {"name": "r²SCAN by independent particles, moved to HSE06's gap, without excitons, local fields, phonons or spin–orbit coupling", "program": "dft", "known_error": "We have no test on magnets, and in our tests on 54 other crystals with direct gaps over 1.2 eV, it missed the refractive index measured below the gap by 3% on average."}, "notes": ["In a magnet one shift for all transitions is crude, and those within an ion's own shell, which colour many such crystals, are missing. r²SCAN misplaces the f levels of Gd, so the transitions from or to them are unreliable.", "The onsets share the error of HSE06's gap. In our tests on 150 semiconductors to which it gave 1 to 4 eV, HSE06 missed the measured gap by 0.3 eV on average, and was up to about 1 eV too narrow in ionic ones.", "The remaining notes are on the crystal's structure and ground state.", "The gap in r²SCAN is typically 20 to 30% too narrow, by our tests.", "r²SCAN can choose the wrong magnetic order, or give one to a crystal that really has none."], "caution": "Some of these results are doubtful; see the notes after them.", "values": {"refractive_index_at_long_wavelengths": 2.31, "electronic_permittivity": 5.34, "refractive_index_at_589_nm": 2.42, "refractive_index_at_589_nm_by_polarisation": {"across c": 2.42, "along c": 2.4}, "birefringence_at_long_wavelengths": 0.008, "birefringence_at_589_nm": 0.021, "abbe_number": null, "onset_of_direct_absorption_at_1_per_μm_eV": 3.03, "onset_above_band_gap_eV": 0.31, "onset_of_direct_absorption_at_10_per_μm_eV": 4.03, "direct_absorption_at_589_nm_per_μm": 0, "efficiency_of_an_ideal_solar_cell_0.5_μm_thick_by_direct_absorption_percent": 4.8}, "structure": {"cell": {"a": 3.983, "c": 24.544}, "sites": [["Gd", "4e", 0, 0, 0.3335], ["Zr", "4e", 0, 0, 0.0797], ["O", "2a", 0, 0, 0], ["O", "8g", 0, 0.5, 0.1034], ["Se", "4e", 0, 0, 0.2064]], "relaxed_in": "r²SCAN", "starting_structure": "a calculated one from the Alexandria database"}, "ground_state": {"method": "r²SCAN", "program": "dft", "energy_above_hull_meV_per_atom": 25, "magnetic_order": "antiferromagnetic"}, "notes_on_the_results": {"notes": ["Every transition is moved up by 0.61 eV, which makes the least direct gap 2.72 eV, as in HSE06. That is also its band gap.", "The transition across r²SCAN's least direct gap is weak: its Kane energy 2|p|²/m is 0.17 eV, as a mean over polarisations (0.26 across c and 0.00 along c). That is summed over the 2 transitions within about 0.03 eV of the lowest. The first transition at that point whose mean Kane energy is 1 eV or more lies 1.23 eV higher.", "Direct absorption that is under 1 per μm, but can still matter in a thick piece, begins at the least direct gap of 2.72 eV.", "Some polarisation reaches 1 per μm at 3.02 eV, and at 3.18 eV all of them do, a spread of 0.16 eV. By axis, it is first reached at 3.02 eV across c and 3.18 eV along c.", "Up to 10 eV, the mean ε₂, smoothed by 0.1 eV, has peaks of 8.6 at 6.2 eV, 8.3 at 7.0 eV and 4.9 at 9.4 eV.", "The mean index rises by 0.0933 from 656 to 486 nm, for an Abbe number of 15.2, which doesn't count, since the crystal absorbs at or near those wavelengths.", "Sunlight (AM1.5G) offers 3.8 mA/cm² above the band gap of 2.72 eV, of which a film 500 nm thick on a mirror, with no reflection at its front, absorbs 2.1. With only the radiative loss of a perfect absorber with that gap, a film's efficiency would be 4.8%.", "The order of its spins splits polarisations that the given structure makes alike, so the spread of the onsets is unsure, and the birefringence may owe something to that order."]}, "run_times": {"this_property": ["HSE06 single point with band energies (22 atoms, 36 k-points, bands at 4 k-points, spin-polarised): 3.5 min on 16 vCPUs (Intel Xeon).", "r²SCAN single point with independent-particle optics (22 atoms, 100 k-points, 268 bands, k·p interpolation between the k-points, spin-polarised): 86 s on 16 vCPUs (AMD EPYC).", "r²SCAN single point with independent-particle optics (22 atoms, 100 k-points, 1 k-point for the optics, 102 empty bands, spin-polarised): 39 s on 16 vCPUs (AMD EPYC).", "Together these used 90 vCPU-minutes."]}}